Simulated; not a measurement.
{"title": "Sb dissolved in Ta", "series": ["Guests in Ta, on the host's site", "Sb in elemental metals, on the host's site"], "method": "Plane-wave PAW DFT in our DFT code, in a neutral periodic cell of the ideal crystal, of fixed size, at 0 K, with no zero-point energy or spin–orbit coupling. The learned potential PET-OMat-S 1.0 proposed starting structures, and gives none of the values. r²SCAN relaxed them with quicker settings: a 2×2×2 k-mesh, a smearing of 0.2 eV, coarser grids, larger cores for a host's late metals, and plane waves that fade out around 390 eV. r²SCAN's energies are single points at those structures, on a 5×5×5 mesh (interpolated from a coarser one) with that cutoff at 390 eV and a search for lower electronic and magnetic states, and are extrapolated from a smearing of 0.1 eV to none. PBEsol, RPBE and optB86b-vdW gave single points on the coarse mesh, with spin only where r²SCAN has moments and with those structures stretched to each one's own lattice, and take r²SCAN's correction for the mesh. Tantalum has 13 valence electrons.", "definitions": "A solution energy is that of putting one guest atom in the crystal, and is positive where that costs energy. The guest comes from rhombohedral Sb. A removed host atom joins the host. A relaxation volume is by how much the defect would swell a free crystal, from the cell's pressure. The strain energy is roughly what that swelling would take off the solution energy, and hasn't been taken off. A route's highest saddle includes the making of any vacancy, and so is its activation energy in equilibrium, along its easiest direction. Routes and sites that aren't listed aren't compared, and may be lower.", "known_errors": "These solution energies haven't been checked against measurements. In metals, solutes' activation energies by vacancies were on average 6% off the measured ones, and their differences 74%. That misses our mark for the differences. In tests, a final mesh 1.6 times as dense moved 9 solution energies by 0.03 eV on average (0.9% of their size, and 0.06 eV at most). Cells of twice the size moved 15 solution energies by 0.05 eV on average (1.4% of their size, and 0.19 eV at most). VASP in our DFT code's place moved 9 solution energies by 0.01 eV on average (0.3% of their size, and 0.03 eV at most).", "host": {"name": "Ta", "structure": "body-centred cubic", "space_group": "Im-3m (229)", "r²SCAN lattice constants, Å": [3.305, 3.305, 3.305], "r²SCAN bulk modulus, GPa": 201, "supercell": "108 sites, at least 14.02 Å from their images"}, "sites": {"on the Ta site": {"solution energy, eV": {"r²SCAN": -0.47, "PBEsol": -0.21, "RPBE": -0.14, "optB86b-vdW": -0.07}, "agreement": "r²SCAN, PBEsol, RPBE and optB86b-vdW put it from -0.47 to -0.07 eV, a spread of 85% of r²SCAN's value.", "in r²SCAN": {"guest's nearest atoms' distances, Å": {"Ta": [2.94, 2.94, 2.94, 2.94, 2.94, 2.94, 2.94, 2.94, 3.3, 3.3, 3.31, 3.31, 3.31, 3.31]}, "guest's Bader charge, e": -1.02, "guest's Bader volume, Å³": 23.5, "guest's moment, μB": 0.0, "relaxation volume, Å³": 2.8, "those distances in the perfect crystal, Å": {"Ta": [2.86, 2.86, 2.86, 2.86, 2.86, 2.86, 2.86, 2.86, 3.31, 3.31, 3.31, 3.31, 3.31, 3.31]}, "guest's distance from the site, Å": 0.0, "largest move of a host atom, Å": 0.08, "strain energy of the fixed cell, eV": 0.0, "atoms around the guest (x y z from it, Å)": "Ta 1.69 1.70 1.70; Ta -1.69 1.70 -1.70; Ta 1.69 1.70 -1.70; Ta -1.69 1.70 1.70; Ta 1.69 -1.70 1.70; Ta 1.69 -1.70 -1.70; Ta -1.69 -1.70 1.70; Ta -1.69 -1.70 -1.70; Ta 3.30 0.00 0.00; Ta -3.30 0.00 0.00; Ta 0.00 3.31 0.00; Ta 0.00 -3.31 0.00; Ta 0.00 0.00 3.31; Ta 0.00 0.00 -3.31"}}}, "compared": {"each route's highest saddle over the guest on its lowest site, eV": {"by vacancies": {"r²SCAN": 3.72, "PBEsol": 3.78, "RPBE": 3.43, "optB86b-vdW": 3.7}}}, "run_times": ["r²SCAN relaxation of the perfect supercell, in our DFT code (108 atoms): 93 s on 16 vCPUs (AMD EPYC).", "r²SCAN single points at the full cutoff, on the fine mesh with a search for lower electronic states, and on the coarse mesh, in our DFT code (108 atoms): 811 s on 16 vCPUs (AMD EPYC).", "single points in PBEsol, RPBE, optB86b-vdW, in our DFT code (108 atoms): 147 s on 8 vCPUs (AMD EPYC).", "relaxations of a reference crystal or molecule in each functional, in our DFT code, 4 runs (1 to 6 atoms): 5 to 56 s each on 8 vCPUs (AMD EPYC).", "a search for single sites' forms with the learned potential PET-OMat-S 1.0, which only proposes structures (108 atoms): 59 s on 4 vCPUs (AMD EPYC).", "r²SCAN relaxations of one site, in our DFT code (108 atoms): 189 s on 8 vCPUs (Intel Xeon 6975P-C).", "r²SCAN single points at the full cutoff, on the fine mesh with a search for lower electronic states, and on the coarse mesh, in our DFT code (108 atoms): 44 s on one H100.", "single points in PBEsol, RPBE, optB86b-vdW, in our DFT code (108 atoms): 12 s on one H100."]}